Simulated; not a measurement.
{"formula": "Ba2Pt4SnGe3", "space_group": "P-4m2", "property": "Bader charges", "method": {"name": "r²SCAN, with Bader's analysis of the density", "program": "our DFT code", "known_error": "In our tests on over 100 crystals, our DFT code's and VASP's mean charges of an element differed by 0.01 e in the median, and by about 0.3 e at most, in perchlorates, where our DFT code's match a calculation with all the electrons."}, "notes": ["Sites are numbered by element in the order of the structure's list, and are given only where an element's atoms differ by 0.05 e or more.", "A Bader charge is not an oxidation state: in a salt it's usually smaller, and in an alloy it also counts how the atoms share the space.", "Our own script averages the atoms' charges, and gives any maximum of the density on a bond between two like atoms of a non-metal or metalloid to those atoms.", "Electrons between the atoms, as in an electride, count as an atom's unless the density has a maximum there.", "The values leave out spin–orbit coupling."], "values": {"mean_charges_e": {"Ba": 1.3, "Pt": -1.0, "Sn": 0.58, "Ge": 0.28}, "charges_of_unlike_sites_e": {"Pt1": -0.81, "Pt2": -0.82, "Pt3": -1.19, "Ge1": 0.17, "Ge2": 0.33}, "mean_basin_volumes_Å3": {"Ba": 23.8, "Pt": 24.5, "Sn": 19.6, "Ge": 17.2}}, "structure": {"cell": {"a": 4.586, "c": 10.308}, "sites": [["Ba", "2g", 0, 0.5, 0.2461], ["Pt", "1a", 0, 0, 0], ["Pt", "1b", 0.5, 0.5, 0], ["Pt", "2g", 0, 0.5, 0.6335], ["Sn", "1c", 0.5, 0.5, 0.5], ["Ge", "1d", 0, 0, 0.5], ["Ge", "2g", 0, 0.5, 0.8852]], "relaxed_in": "r²SCAN", "starting_structure": "a calculated one from the Alexandria database"}, "ground_state": {"method": "r²SCAN", "program": "our DFT code", "energy_above_hull_meV_per_atom": 56, "magnetic_order": "none"}, "run_times": {"this_property": ["Our DFT code, r²SCAN single point with Bader charges (10 atoms, 384 k-points): 39 s on 4 vCPUs (AMD EPYC)."]}}